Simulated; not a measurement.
{"formula": "La4GaSbO", "space_group": "Cmcm", "property": "orbital make-up of the electronic states", "method": {"name": "r²SCAN+rVV10, with Löwdin's projections of the states", "program": "our DFT code", "known_error": "In our tests on 61 crystals, our DFT code and VASP agreed within 0.05 eV on a centre and 1 point on a share nine times in ten, but another choice of orbitals often changes a share by 10 to 60% of itself, and typically moves a centre by 0.1 eV, or by 0.3 for an early metal's d and 0.7 for a metal's p."}, "notes": ["Our DFT code projects the states on free atoms' orbitals, made orthogonal by Löwdin's method, and our own script averages over energy, so counts and shares are approximate.", "A shell's centre is the mean energy of the middle 80% of its filled states, over all its element's atoms, and its marks are the means around their 10% and 90% points. Its count includes its share of the bonds, so a formally empty shell has one too.", "What a shell has below the lowest energy that is counted, as in the 2s bands of N, O and F, is left out, so its count can be short.", "Energies are from the Fermi level, and states are counted down to −12 eV, or −17 for Ga 4s and Sb 5s. A shell may have gaps between its marks, so its centre is a mean and needn't be a level. Weight in a distant band can pull a mark far out, and the centre too.", "Densities of states are of both spins, and are converged to about 5%, except beside narrow peaks and in dips. Those at the Fermi level are averaged over about 0.1 eV, so beside a steep edge they take in its tail.", "The rest of the states lies in shells that aren't named, such as most elements' outer s, or in no orbital, as between the atoms. Most metals' empty p shells aren't projected on, so their neighbours' counts and shares take in part of that weight.", "The d shell of La is wide enough to take in part of the neighbours' states, so its weight in the filled states and at the Fermi level can be too high.", "The f shell of La is empty in the free atom, so its count is mixed in from other states, and its weight in the filled states and at the Fermi level depends much on the projection.", "These states are calculated without spin–orbit coupling, which would split Sb 5p.", "The remaining notes are on the crystal's structure and ground state.", "r²SCAN+rVV10 can give a metal moments that are too large, or that the real one lacks, and can choose the wrong order."], "caution": "The crystal's structure or ground state is in some doubt; see the notes after the results.", "structure": {"cell": {"a": 6.701, "b": 17.756, "c": 6.661}, "sites": [["La", "4c", 0, 0.0589, 0.25], ["La", "4c", 0, 0.4242, 0.25], ["La", "8d", 0.25, 0.25, 0], ["Ga", "4c", 0, 0.8819, 0.25], ["Sb", "4c", 0, 0.6125, 0.25], ["O", "4c", 0, 0.2915, 0.25]], "relaxed_in": "r²SCAN+rVV10", "starting_structure": "a calculated one from the Alexandria database"}, "values": {"filled_shells": {"La 5d": {"electrons_per_atom": 1.9, "centre_eV": -2.03, "lower_mark_eV": -6.0, "upper_mark_eV": -0.3}, "La 4f": {"electrons_per_atom": 0.2, "centre_eV": -2.17, "lower_mark_eV": -5.4, "upper_mark_eV": -0.2}, "Ga 4s": {"electrons_per_atom": 1.2, "centre_eV": -5.7, "lower_mark_eV": -6.1, "upper_mark_eV": -4.8}, "Ga 4p": {"electrons_per_atom": 2.2, "centre_eV": -1.08, "lower_mark_eV": -2.1, "upper_mark_eV": -0.4}, "Sb 5s": {"electrons_per_atom": 1.5, "centre_eV": -9.33, "lower_mark_eV": -9.6, "upper_mark_eV": -9.0}, "Sb 5p": {"electrons_per_atom": 3.7, "centre_eV": -2.58, "lower_mark_eV": -3.2, "upper_mark_eV": -1.7}, "O 2p": {"electrons_per_atom": 4.6, "centre_eV": -5.25, "lower_mark_eV": -6.0, "upper_mark_eV": -4.3}}, "states_at_the_fermi_level_per_eV_per_atom": 0.66, "mean_states_per_eV_per_atom_in_ranges_from_the_fermi_level": {"−1.5 to 0 eV": 0.67, "−0.3 to 0 eV": 0.6, "0 to 0.3 eV": 0.8, "0 to 1.5 eV": 1.01}, "shares_at_the_fermi_level_percent": {"La 5d": 70, "Ga 4p": 12, "La 4f": 9, "Sb 5p": 2, "O 2p": 1, "the rest": 6}, "states_at_the_fermi_level_per_eV_per_atom_of_its_element": {"La 5d": 0.81, "La 4f": 0.1, "Ga 4s": 0.018, "Ga 4p": 0.58, "Sb 5s": 0.005, "Sb 5p": 0.079, "O 2p": 0.052}}, "ground_state": {"method": "r²SCAN+rVV10", "program": "our DFT code", "energy_above_hull_meV_per_atom": 65, "magnetic_order": "ferromagnetic", "kind_of_order_is_decided_in_this_method": false}, "notes_on_the_results": {"notes": ["Within 1.5 eV of the Fermi level the density of states, per eV and atom and averaged over about 0.1 eV, is highest (2.14) at the upper end of that range. Within 1.5 eV of the Fermi level it is lowest (0.57) at −0.50 eV.", "The remaining notes are on the crystal's structure and ground state.", "The crystal's relaxation moved far from the starting structure.", "The magnetic order is undecided, since the lowest states are too close to rank with confidence."]}, "run_times": {"this_property": ["Our DFT code, r²SCAN+rVV10 single point with density of states (14 atoms, 6×6×6 k-mesh, 1,210-point k-mesh for the density of states, spin-polarised): 5.2 min on 16 vCPUs (Intel Xeon)."]}}